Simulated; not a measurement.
{"formula": "Ce4MoO10", "space_group": "R-3m", "property": "relaxed structure and formation energy", "method": {"name": "r²SCAN+U (U = 1 eV on Ce and 2.7 eV on Mo)", "program": "dft", "known_error": "On oxides and halides of Ce and uranium in our tests, it missed measured formation enthalpies by 0.04 eV per atom on average."}, "notes": ["The hull is built from a list of measured and predicted phases of these elements, in the same method. Most of those were relaxed by a learned potential and then loosely by DFT, which in a few left the potential's cell as it was.", "The energies of the metals with a U, and of O₂, F₂ and Cl₂, each have a shift that is fitted to measured formation enthalpies.", "A label such as Ce1 counts that element's sites, in the structure's order.", "The formation energy is relative to Ce's fitted energy, Mo's fitted energy and O₂'s fitted energy.", "Our list of phases has no other structure of this formula, so none was compared.", "The gap in r²SCAN+U may be too narrow, but a U on Mo or W can also open a gap in a crystal that is really a metal.", "r²SCAN+U can choose the wrong magnetic order, or give one to a crystal that really has none."], "caution": "Some of these results are doubtful; see the notes after them.", "values": {"formation_energy_eV_per_atom": -3.378, "energy_above_hull_meV_per_atom": 47, "band_gap_eV": 1.04, "gap_is_direct": true, "least_direct_gap_eV": 1.04, "density_g_per_cm3": 7.1, "volume_Å3_per_atom": 12.72, "magnetic_order": "ferromagnetic", "kind_of_order_is_decided_in_this_method": false, "net_moment_μB_per_formula_unit": 2.0, "dimensions_of_bonding": 3, "is_polar": false, "nearest_neighbours_Å": {"Mo–O": 2.09, "Ce–O": 2.32}, "neighbours": {"Ce1 and Ce2": "8 O at 2.32 to 2.41 Å [CeO₈ cube]", "Mo": "8 O (2 at 2.09 and 6 at 2.25 Å) [MoO₈ cube]", "O1": "1 Mo at 2.09 Å and 3 Ce at 2.33 Å", "O2, O3 and O5": "4 Ce at 2.32 to 2.41 Å", "O4": "3 Mo at 2.25 Å and 1 Ce at 2.35 Å"}, "shortest_distances_of_other_pairs_Å": {"Ce–Mo": 3.64, "Ce–Ce": 3.77, "Mo–Mo": 3.77}, "lowest_mixture_of_other_formulas": [{"formula": "CeO2", "space_group": "Fm-3m", "share_of_atoms": 0.8, "formation_energy_eV_per_atom": -3.768, "structure_is_from": "the Materials Project"}, {"formula": "MoO2", "space_group": "P4_2/mnm", "share_of_atoms": 0.2, "formation_energy_eV_per_atom": -2.052, "structure_is_from": "the Materials Project"}], "energy_above_that_mixture_meV_per_atom": 47}, "structure": {"cell": {"a": 3.775, "c": 46.394}, "sites": [["Ce", "6c", 0, 0, 0.2013], ["Ce", "6c", 0, 0, 0.3961], ["Mo", "3a", 0, 0, 0], ["O", "6c", 0, 0, 0.0449], ["O", "6c", 0, 0, 0.1495], ["O", "6c", 0, 0, 0.2532], ["O", "6c", 0, 0, 0.3455], ["O", "6c", 0, 0, 0.448]], "relaxed_in": "r²SCAN+U (U = 1 eV on Ce and 2.7 eV on Mo)", "before_relaxation": {"source": "a calculated one from the Alexandria database", "space_group": "R-3m", "cell": {"a": 3.802, "c": 46.643}, "sites": [["Ce", "6c", 0, 0, 0.2011], ["Ce", "6c", 0, 0, 0.3966], ["Mo", "3a", 0, 0, 0], ["O", "6c", 0, 0, 0.0456], ["O", "6c", 0, 0, 0.1495], ["O", "6c", 0, 0, 0.2528], ["O", "6c", 0, 0, 0.346], ["O", "6c", 0, 0, 0.4482]]}}, "notes_on_the_results": {"notes": ["DFT reaches this structure both by itself and after a learned potential has taken the relaxation's first steps. No distortion of lower symmetry was looked for, except any that an order of spins or orbitals brings, so the crystal may be unstable against one.", "Through its 8 O, Ce1 shares edges with 12 Ce. Through its 8 O, Ce2 shares edges with 9 Ce and 3 Mo. Through its 8 O, Mo shares edges with 6 Ce and 6 Mo.", "The relaxed crystal is itself among the listed phases, one from Alexandria.", "The magnetic order is undecided, since the lowest states are too close to rank with confidence.", "Occupations of the f and d shells' natural orbitals, out of 1 for each spin, with U = 1 eV on Ce and 2.7 eV on Mo: Ce1, 0.14, 0.07 × 2, 0.05, 0.04, 0.03 × 2 in both spins; Ce2, majority 0.14, 0.09, 0.07 × 2, 0.04, 0.03 × 2 and minority 0.14, 0.06 × 2, 0.05, 0.04, 0.03 × 2; Mo, majority 0.97 × 2, 0.35, 0.34 × 2 and minority 0.30, 0.27 × 2, 0.11 × 2.", "The electrons with a U may settle in several states, and this is the lowest that a search found in this cell.", "The band gap is direct, at the zone-boundary point k = (0.5, 0, 0.5). Both edges of the gap belong to the majority spin. Here k is in the reciprocal axes of the conventional cell.", "A U works against bonds between atoms of Mo or W, and favours moments in their place. In our tests the U stretched the Mo–Mo pairs of four halides 0.6 to 0.7 Å beyond their measured lengths, which r²SCAN alone missed by 0.2 to 0.3. It stretched two other crystals' by 0.2, and left several as they were. In this crystal, atoms of Mo or W have moments, and their polyhedra share edges or faces. Not all such neighbours really bond. But if these do, their moments, their couplings and the gap may be false, and a form with shorter bonds may be more stable. An oxide may also seem much more stable than it is: of 36 with such moments, the U lowered the energy above the hull in 28, and by over 100 meV per atom in 11."]}, "run_times": {"relaxation_and_ground_state": ["The learned potential PET-MAD, first guess at the structure, which DFT may not use (15 atoms): 21 s on 4 vCPUs (Intel Xeon).", "r²SCAN+U single point, 12 runs (15 atoms): from 14 s (25 k-points, spin-polarised, light settings) to 2.9 min (200 k-points, spin-polarised) on 4 vCPUs, summing to 9.0 min.", "r²SCAN+U single point, 7 runs (spin-polarised): from 61 s (30 atoms, 49 k-points, light settings) to 11 min (60 atoms, 64 k-points, light settings) on 16 vCPUs, summing to 27 min.", "r²SCAN+U search for the lowest filling of the orbitals, 3 runs (15 atoms, 16 k-points, spin-polarised, light settings): 14 s to 2.0 min each on 4 vCPUs (AMD EPYC), summing to 2.5 min.", "r²SCAN+U relaxation (15 atoms, 200 k-points, spin-polarised, 9 steps): 2.8 min on 16 vCPUs (Intel Xeon).", "r²SCAN+U relaxation (15 atoms, 25 k-points, spin-polarised, 5 steps): 34 s on 4 vCPUs (AMD EPYC).", "r²SCAN+U single point with band energies, 2 runs (15 atoms, 200 k-points, spin-polarised): 26 s (bands at 38 k-points) and 37 s (bands at 52 k-points) on 16 vCPUs.", "Together these used 9.1 vCPU-hours."]}}